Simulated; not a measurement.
{"formula": "CaIrPdGa2", "space_group": "P4/nmm", "property": "orbital make-up of the electronic states", "method": {"name": "r²SCAN, with Löwdin's projections of the states", "program": "our DFT code", "known_error": "In our tests on 61 crystals, our DFT code and VASP agreed within 0.05 eV on a centre and 1 point on a share nine times in ten, but another choice of orbitals often changes a share by 10 to 60% of itself, and typically moves a centre by 0.1 eV, or by 0.3 for an early metal's d and 0.7 for a metal's p."}, "notes": ["Our DFT code projects the states on free atoms' orbitals, made orthogonal by Löwdin's method, and our own script averages over energy, so counts and shares are approximate.", "A shell's centre is the mean energy of the middle 80% of its filled states, over all its element's atoms, and its marks are the means around their 10% and 90% points. Its count includes its share of the bonds, so a formally empty shell has one too.", "Energies are from the Fermi level, and states are counted down to −12 eV, or −17 for Ga 4s and Ga 4p. A shell may have gaps between its marks, so its centre is a mean and needn't be a level. Weight in a distant band can pull a mark far out, and the centre too.", "Densities of states are of both spins, and are converged to about 5%, except beside narrow peaks and in dips. Those at the Fermi level are averaged over about 0.1 eV, so beside a steep edge they take in its tail.", "The rest of the states lies in shells that aren't named, such as most elements' outer s, or in no orbital, as between the atoms. Most metals' empty p shells aren't projected on, so their neighbours' counts and shares take in part of that weight.", "The empty d shell of Ca is projected on for the shares, and not for the counts.", "The d shell of Ca is wide enough to take in part of the neighbours' states, so its weight at the Fermi level can be too high.", "These states are calculated without spin–orbit coupling, which would split Ir 5d."], "values": {"filled_shells": {"Ir 5d": {"electrons_per_atom": 8.3, "centre_eV": -2.61, "lower_mark_eV": -4.5, "upper_mark_eV": -1.3}, "Pd 4d": {"electrons_per_atom": 9.3, "centre_eV": -3.52, "lower_mark_eV": -5.0, "upper_mark_eV": -2.3}, "Ga 4s": {"electrons_per_atom": 1.3, "centre_eV": -6.9, "lower_mark_eV": -9.0, "upper_mark_eV": -2.2}, "Ga 4p": {"electrons_per_atom": 2.2, "centre_eV": -3.35, "lower_mark_eV": -6.5, "upper_mark_eV": -0.6}}, "states_at_the_fermi_level_per_eV_per_atom": 0.36, "mean_states_per_eV_per_atom_in_ranges_from_the_fermi_level": {"−1.5 to 0 eV": 0.35, "−0.3 to 0 eV": 0.37, "0 to 0.3 eV": 0.41, "0 to 1.5 eV": 0.47}, "shares_at_the_fermi_level_percent": {"Ga 4p": 40, "Ir 5d": 22, "Ca 3d": 11, "Pd 4d": 9, "Ga 4s": 7, "the rest": 11}, "states_at_the_fermi_level_per_eV_per_atom_of_its_element": {"Ca 3d": 0.2, "Ir 5d": 0.39, "Pd 4d": 0.17, "Ga 4s": 0.061, "Ga 4p": 0.36}}, "structure": {"origin_choice": 2, "cell": {"a": 4.185, "c": 10.488}, "sites": [["Ca", "2c", 0.25, 0.25, 0.259], ["Ir", "2c", 0.25, 0.25, 0.6342], ["Pd", "2a", 0.75, 0.25, 0], ["Ga", "2b", 0.75, 0.25, 0.5], ["Ga", "2c", 0.25, 0.25, 0.8666]], "relaxed_in": "r²SCAN", "starting_structure": "a calculated one from the Open Quantum Materials Database"}, "ground_state": {"method": "r²SCAN", "program": "our DFT code", "energy_above_hull_meV_per_atom": 1, "magnetic_order": "none"}, "notes_on_the_results": {"notes": ["Within 1.5 eV of the Fermi level the density of states, per eV and atom and averaged over about 0.1 eV, is highest (0.58) at the lower end of that range. Within 1.5 eV of the Fermi level it is lowest (0.25) at −0.95 eV."]}, "run_times": {"this_property": ["Our DFT code, r²SCAN single point with density of states, 2 runs (10 atoms, 324 k-points, 1,792-point k-mesh for the density of states): 18 to 23 s each on 16 vCPUs (AMD EPYC).", "Of these, the runs added for the analysis of the shells (methods run: r²SCAN) used 6.1 vCPU-minutes.", "Of these, the runs added for the analysis of the Fermi level (methods run: r²SCAN) used 4.8 vCPU-minutes.", "A calculation may also rest on runs that weren't added for it."]}}